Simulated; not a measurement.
{"formula": "NiRu3As8", "space_group": "P2/m", "property": "Bader charges", "method": {"name": "r²SCAN, with Bader's analysis of the density", "program": "our DFT code", "known_error": "In our tests on over 100 crystals, our DFT code's and VASP's mean charges of an element differed by 0.01 e in the median, and by about 0.3 e at most, in perchlorates, where our DFT code's match a calculation with all the electrons."}, "notes": ["Sites are numbered by element in the order of the structure's list, and are given only where an element's atoms differ by 0.05 e or more.", "A Bader charge is not an oxidation state: in a salt it's usually smaller, and in an alloy it also counts how the atoms share the space.", "Our own script averages the atoms' charges, and gives any maximum of the density on a bond between two like atoms of a non-metal or metalloid to those atoms.", "Electrons between the atoms, as in an electride, count as an atom's unless the density has a maximum there."], "values": {"mean_charges_e": {"Ni": 0.15, "Ru": 0.03, "As": -0.03}, "charges_of_unlike_sites_e": {"As1": -0.05, "As2": 0.0, "As3": -0.05, "As4": -0.03}, "mean_basin_volumes_Å3": {"Ni": 11.4, "Ru": 15.6, "As": 17.8}}, "structure": {"cell": {"a": 5.366, "b": 3.047, "c": 12.258, "beta": 89.94}, "sites": [["Ni", "1a", 0, 0, 0], ["Ru", "1c", 0, 0, 0.5], ["Ru", "2n", 0.4977, 0.5, 0.2457], ["As", "2m", 0.1705, 0, 0.8194], ["As", "2m", 0.1727, 0, 0.3154], ["As", "2n", 0.318, 0.5, 0.063], ["As", "2n", 0.3282, 0.5, 0.5677]], "relaxed_in": "r²SCAN", "starting_structure": "a calculated one, made by putting other elements into a structure from the Materials Project or the Crystallography Open Database and relaxing it with the learned potential PET-OMat"}, "ground_state": {"method": "r²SCAN", "program": "our DFT code", "energy_above_hull_meV_per_atom": 28, "magnetic_order": "none"}, "run_times": {"this_property": ["Our DFT code, r²SCAN single point with Bader charges (12 atoms, 432 k-points): 25 s on 16 vCPUs (AMD EPYC)."]}}